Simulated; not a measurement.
{"material": "amorphous Sn₆₃Zn₃₇ oxide", "family": "amorphous oxide semiconductors", "design": {"base": "Sn", "second": "Zn", "second_percent": 37, "third": null, "third_percent": 0, "fourth": null, "fourth_percent": 0}, "nominal_atomic_percent": {"O": 61.98, "Sn": 23.95, "Zn": 14.07}, "method": "One cell of this glass, which learned potentials quenched from the melt and DFT then relaxed. One cell's values scatter about the glass's. Springs kept the hot anions from pairing. So fast a quench leaves more disorder than a real glass has, and the composition may really crystallise or unmix. VASP then calculated the cells in r²SCAN+rVV10 at one k-point, without spin. A cell counts as relaxed if no force is over 0.15 eV/Å. A learned potential proposes how the ions follow a strain or a field, and directions in which it slides are pinned. That can leave one cell's modulus a fifth too high. The moduli are Voigt's averages, an upper bound. Neighbours are counted within 1.32 times the cation's usual distance to its three nearest anions, and their means are over the cations. The mean bond length averages each kind of bond's median. The formation energy is from the elements' crystals and molecules, whose runs had their own cutoff and k-meshes, with no correction. The electrons' responses are plain r²SCAN's. ε∞ is from our DFT code, by perturbation theory on a 3×3×3 mesh, with the cells as VASP had relaxed them. The ions' part of κ is VASP's, with Born charges from a finite field at one k-point. The spectrum is VASP's, of independent electrons on a 3×3×3 mesh, with the empty bands raised by HSE06's shift. Tauc's line is fitted where α is 30,000 to 200,000 per cm, and no gap is given where it ends well below the cells' lowest transitions. The index is at 633 nm, from our DFT code's ε∞, with that spectrum's dispersion.", "check_against_measurements": {"summary": "Against measurements on dense films and bulk glasses of oxides and oxynitrides, this method's mean error, and its root-mean-square error in a change, were: density 1% low and 5% (45 cases); Young's modulus 18% low and 21% (29 cases); index 1% high and 3% (34 cases); dielectric constant κ 3% low and 37% (76 cases); Tauc gap 13% low and 23% (31 cases, and 1 with no value). Over amorphous materials of all sorts, they were 1% high and 2% for 50 bond lengths, and 1% high and 13% for 53 coordination numbers. No formation energy or thermal conductivity was compared. Those cases had ε∞ from VASP's finite field at one k-point, so the index and κ with our DFT code's ε∞ haven't been compared with measurements.", "properties": {"density": {"bar": "met", "least_change_taken_as_resolved": "12%"}, "Young's modulus": {"bar": "missed, with an error in a change of 21% (23% among films), against a bar of 11% and 64% for predicting no change", "least_change_taken_as_resolved": "26%"}, "refractive index": {"bar": "missed, with an error in a change of 4.1% among films, against a bar of 3.5% and 19% for predicting no change", "least_change_taken_as_resolved": "7%"}, "dielectric constant κ": {"bar": "missed, with an error in a change of 37% (45% among films), against a bar of 15% and 90% for predicting no change", "least_change_taken_as_resolved": "57%"}, "mean bond length": {"bar": "missed, with an error in a change of 2.7% among films, against a bar of 2% and 22% for predicting no change", "least_change_taken_as_resolved": "4%"}, "mean coordination number": {"bar": "missed, with an error in a change of 13% (15% among films), against a bar of 10% and 69% for predicting no change", "least_change_taken_as_resolved": "17%"}}}, "atoms_in_the_cell": {"O": 62, "Sn": 24, "Zn": 14}, "density_g_per_cm3": 6.39, "youngs_modulus_gpa": 119.183, "mean_coordination": 5.421, "mean_bond_length_angstrom": 2.051, "formation_energy_ev_per_atom": -1.707, "static_dielectric_constant": 14.008, "refractive_index": 2.167, "bulk_modulus_gpa": 99.675, "shear_modulus_gpa": 45.814, "electronic_dielectric_constant": 4.404, "hse06_gap_between_levels_at_gamma_ev": 1.822, "failures": [], "structure_from_the_learned_potential": {"cubic_cell_side_angstrom": 10.779, "positions_angstrom": {"O": [[0.091, 0.345, 4.214], [5.0, 9.031, 5.177], [3.322, 9.455, 0.382], [1.415, 3.717, 9.293], [0.528, 3.762, 1.536], [4.773, 10.435, 7.783], [0.185, 1.943, 7.582], [7.631, 9.955, 4.304], [2.453, 5.692, 7.238], [4.849, 7.411, 10.143], [7.375, 7.115, 4.304], [8.185, 3.932, 5.007], [8.196, 3.694, 1.404], [2.285, 3.202, 5.936], [5.781, 4.107, 3.351], [2.899, 0.687, 5.665], [7.843, 1.36, 10.308], [5.246, 6.684, 7.519], [9.712, 5.364, 3.293], [2.192, 1.364, 2.612], [6.169, 9.329, 2.199], [9.936, 9.907, 6.099], [8.562, 10.113, 1.42], [4.991, 3.944, 6.22], [5.026, 0.553, 10.649], [2.127, 6.696, 10.079], [8.518, 7.394, 8.921], [8.896, 3.413, 8.956], [7.221, 5.279, 9.537], [1.744, 10.515, 8.467], [4.376, 4.757, 9.014], [1.53, 5.973, 4.824], [1.655, 8.529, 3.228], [5.631, 1.093, 2.284], [10.764, 1.308, 10.379], [3.223, 4.398, 0.605], [1.278, 6.215, 1.747], [3.849, 10.05, 3.199], [0.266, 3.153, 4.144], [9.328, 10.27, 8.909], [2.721, 1.708, 0.116], [10.227, 5.14, 7.073], [5.7, 1.239, 5.384], [9.876, 8.381, 3.103], [6.091, 2.926, 8.76], [5.591, 3.426, 0.655], [3.413, 2.081, 8.382], [4.051, 6.844, 2.358], [9.91, 7.392, 5.665], [10.092, 5.563, 10.504], [0.533, 9.085, 0.289], [7.833, 7.08, 1.267], [8.144, 1.153, 6.819], [0.255, 7.956, 7.966], [8.149, 1.729, 3.592], [7.265, 8.963, 6.906], [2.973, 4.234, 3.523], [2.114, 8.665, 5.69], [6.646, 9.344, 9.994], [3.205, 8.497, 8.398], [7.461, 5.876, 6.738], [4.398, 6.576, 4.99]], "Sn": [[3.457, 8.112, 3.982], [3.616, 0.364, 1.478], [9.206, 8.729, 7.601], [8.94, 0.564, 5.005], [1.248, 5.001, 0.066], [0.964, 4.879, 3.231], [8.797, 5.795, 5.132], [5.708, 10.565, 3.893], [3.581, 6.536, 8.695], [4.681, 9.464, 9.606], [7.937, 8.487, 2.702], [9.169, 5.519, 8.736], [4.376, 4.821, 2.187], [6.838, 10.731, 0.674], [7.386, 3.338, 10.351], [1.556, 1.612, 9.093], [9.246, 1.452, 8.569], [0.26, 8.946, 4.652], [6.033, 4.783, 7.837], [1.596, 1.721, 4.524], [3.249, 4.978, 5.48], [6.191, 7.519, 5.938], [4.208, 2.998, 9.994], [2.94, 9.957, 6.981]], "Zn": [[6.486, 0.044, 6.942], [0.47, 7.965, 1.74], [6.447, 3.137, 5.02], [6.985, 7.382, 10.284], [9.21, 3.314, 3.381], [3.313, 7.524, 0.748], [0.933, 1.958, 1.221], [8.945, 5.534, 1.396], [0.89, 3.825, 7.32], [0.819, 6.68, 6.637], [1.254, 8.701, 9.397], [6.717, 2.739, 2.368], [9.907, 10.274, 0.06], [4.069, 2.111, 6.556]]}}, "structure_relaxed_by_dft": {"cubic_cell_side_angstrom": 10.732, "positions_angstrom": {"O": [[0.077, 0.356, 4.175], [4.925, 9.006, 5.214], [3.298, 9.416, 0.372], [1.384, 3.691, 9.227], [0.501, 3.744, 1.526], [4.768, 10.407, 7.764], [0.185, 1.923, 7.497], [7.57, 9.914, 4.306], [2.461, 5.651, 7.202], [4.833, 7.365, 10.118], [7.348, 7.066, 4.321], [8.181, 3.88, 4.985], [8.19, 3.692, 1.419], [2.294, 3.176, 5.905], [5.771, 4.118, 3.346], [2.883, 0.663, 5.62], [7.814, 1.369, 10.292], [5.249, 6.632, 7.497], [9.694, 5.375, 3.288], [2.176, 1.367, 2.606], [6.108, 9.29, 2.202], [9.891, 9.897, 6.083], [8.508, 10.067, 1.432], [4.992, 3.925, 6.199], [4.983, 0.597, 10.596], [2.11, 6.663, 10.02], [8.462, 7.386, 8.9], [8.862, 3.422, 8.893], [7.184, 5.263, 9.529], [1.75, 10.454, 8.394], [4.37, 4.696, 8.988], [1.583, 5.989, 4.772], [1.626, 8.509, 3.197], [5.55, 1.099, 2.299], [10.685, 1.306, 10.292], [3.197, 4.341, 0.595], [1.288, 6.196, 1.722], [3.798, 9.982, 3.193], [0.257, 3.156, 4.14], [9.249, 10.234, 8.857], [2.676, 1.678, 0.105], [10.196, 5.13, 6.991], [5.663, 1.248, 5.365], [9.812, 8.344, 3.084], [6.098, 2.877, 8.729], [5.581, 3.415, 0.671], [3.404, 2.064, 8.332], [4.034, 6.804, 2.354], [9.87, 7.385, 5.645], [10.048, 5.549, 10.432], [0.539, 9.079, 0.288], [7.771, 7.039, 1.284], [8.094, 1.188, 6.782], [0.24, 7.885, 7.967], [8.108, 1.708, 3.526], [7.226, 8.919, 6.883], [2.975, 4.186, 3.495], [2.069, 8.601, 5.675], [6.613, 9.325, 9.964], [3.218, 8.436, 8.333], [7.492, 5.806, 6.773], [4.401, 6.545, 4.97]], "Sn": [[3.403, 8.048, 3.971], [3.577, 0.359, 1.484], [9.168, 8.692, 7.563], [8.884, 0.585, 4.976], [1.236, 4.966, 0.049], [0.977, 4.864, 3.21], [8.797, 5.743, 5.143], [5.644, 10.516, 3.9], [3.584, 6.478, 8.671], [4.659, 9.419, 9.566], [7.874, 8.447, 2.709], [9.122, 5.526, 8.656], [4.368, 4.789, 2.155], [6.793, 10.708, 0.689], [7.385, 3.343, 10.326], [1.545, 1.596, 9.021], [9.211, 1.465, 8.523], [0.235, 8.927, 4.622], [6.03, 4.733, 7.82], [1.582, 1.719, 4.509], [3.264, 4.94, 5.452], [6.156, 7.488, 5.921], [4.218, 2.922, 9.957], [2.969, 9.887, 6.921]], "Zn": [[6.474, 0.057, 6.94], [0.442, 7.932, 1.716], [6.429, 3.133, 5.001], [6.939, 7.346, 10.255], [9.181, 3.306, 3.307], [3.259, 7.487, 0.759], [0.911, 1.942, 1.194], [8.941, 5.543, 1.393], [0.897, 3.82, 7.26], [0.868, 6.69, 6.596], [1.269, 8.669, 9.356], [6.689, 2.723, 2.378], [9.827, 10.221, 0.047], [4.078, 2.077, 6.52]]}}, "run_times": ["melt and quench on the learned potential PET-MAD-S 1.6 (100 atoms): 3,950 s on 16 vCPUs (AMD EPYC).", "r²SCAN response to a field in our DFT code, 4 runs (100 atoms): 28 to 31 s each on one H100."]}